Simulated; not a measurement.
{"formula": "SrAcAgTe3", "space_group": "P2_1/m", "property": "orbital make-up of the electronic states", "method": {"name": "r²SCAN+rVV10, with Löwdin's projections of the states", "program": "our DFT code", "known_error": "In our tests on 61 crystals, our DFT code and VASP agreed within 0.05 eV on a centre and 1 point on a share nine times in ten, but another choice of orbitals often changes a share by 10 to 60% of itself, and typically moves a centre by 0.1 eV, or by 0.3 for an early metal's d and 0.7 for a metal's p."}, "notes": ["Our DFT code projects the states on free atoms' orbitals, made orthogonal by Löwdin's method, and our own script averages over energy, so counts and shares are approximate.", "A shell's centre is the mean energy of the middle 80% of its filled states, over all its element's atoms, and its marks are the means around their 10% and 90% points. Its count includes its share of the bonds, so a formally empty shell has one too.", "Energies are from the valence-band top, and states are counted down to −12 eV, or −17 for Ac 6d, Te 5s and Te 5p. A shell may have gaps between its marks, so its centre is a mean and needn't be a level. Weight in a distant band can pull a mark far out, and the centre too.", "The shares of the highest filled and the lowest empty state are means over any states that are degenerate with them. Those within 0.3 eV can differ, since a flatter band nearby can outweigh that state.", "The rest of the states lies in shells that aren't named, such as most elements' outer s, or in no orbital, as between the atoms. Most metals' empty p shells aren't projected on, so their neighbours' counts and shares take in part of that weight.", "The empty d shell of Sr is projected on for the shares, and not for the counts.", "The d shells of Sr and Ac are wide enough to take in part of the neighbours' states, so their weight in the filled states can be too high.", "The f shell of Ac is empty in the free atom, so its count is mixed in from other states, and its weight in the filled states depends much on the projection.", "These states are calculated without spin–orbit coupling, which would split Te 5p.", "The remaining notes are on the crystal's structure and ground state.", "r²SCAN+rVV10 puts Cu's and Ag's filled d levels too high, so such a compound's gap is typically 0.6 to 1.1 eV too narrow, and can close."], "structure": {"cell": {"a": 9.483, "b": 4.556, "c": 10.053, "beta": 101.69}, "sites": [["Ag", "2e", 0.0795, 0.25, 0.0747], ["Sr", "2e", 0.1796, 0.25, 0.7354], ["Ac", "2e", 0.6738, 0.25, 0.6749], ["Te", "2e", 0.0867, 0.25, 0.3641], ["Te", "2e", 0.5807, 0.25, 0.3341], ["Te", "2e", 0.7671, 0.25, 0.0045]], "relaxed_in": "r²SCAN+rVV10", "starting_structure": "a calculated one from the Alexandria database"}, "values": {"filled_shells": {"Ag 4d": {"electrons_per_atom": 9.9, "centre_eV": -3.95, "lower_mark_eV": -4.6, "upper_mark_eV": -2.4}, "Ac 6d": {"electrons_per_atom": 1.9, "centre_eV": null, "lower_mark_eV": null, "upper_mark_eV": -1.0}, "Ac 5f": {"electrons_per_atom": 0.5, "centre_eV": -2.54, "lower_mark_eV": -9.9, "upper_mark_eV": -0.6}, "Te 5s": {"electrons_per_atom": 1.7, "centre_eV": -10.39, "lower_mark_eV": -10.8, "upper_mark_eV": -9.1}, "Te 5p": {"electrons_per_atom": 4.8, "centre_eV": -1.91, "lower_mark_eV": -3.7, "upper_mark_eV": -0.7}}, "shares_within_0.3_eV_of_the_valence_band_top_percent": {"Te 5p": 74, "Ag 4d": 14, "Sr 4d": 5, "Ac 6d": 3, "Ac 5f": 3, "the rest": 2}, "shares_within_0.3_eV_of_the_conduction_band_bottom_percent": {"Ac 6d": 62, "Sr 4d": 23, "Te 5p": 8, "Ac 5f": 2, "Ag 4d": 1, "the rest": 5}, "shares_of_the_highest_filled_state_percent": {"Te 5p": 74, "Ag 4d": 16, "Sr 4d": 5, "Ac 6d": 3, "Ac 5f": 1, "the rest": 1}, "shares_of_the_lowest_empty_state_percent": {"Ac 6d": 63, "Sr 4d": 26, "Te 5p": 6, "the rest": 4}}, "ground_state": {"method": "r²SCAN+rVV10", "program": "our DFT code", "energy_above_hull_meV_per_atom": 53, "magnetic_order": "none"}, "notes_on_the_results": {"notes": ["Part of Ac 6d lies far down, among the s bands, which pull its lower mark down to −10.4 eV, and can pull its centre too, which comes out at −3.10 eV, so neither is given as a value."]}, "run_times": {"this_property": ["Our DFT code, r²SCAN+rVV10 single point with density of states, 2 runs (12 atoms, 54 k-points, 432-point k-mesh for the density of states): 92 s to 1.8 min each on 16 vCPUs (Intel Xeon).", "Of these, the runs added for the analysis of the shells (methods run: r²SCAN+rVV10) used 29 vCPU-minutes.", "Of these, the runs added for the analysis of the band edges (methods run: r²SCAN+rVV10) used 25 vCPU-minutes.", "A calculation may also rest on runs that weren't added for it."]}}